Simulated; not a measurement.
{"material": "amorphous C₅₈H₄₂ at 1.944 g/cm³", "nominal_atomic_percent": {"C": 58.0, "H": 42.0}, "how_its_cells_were_made": "Learned potentials (NEPs) cooled 6 melts of about 143 atoms (starting temperature 4000 K) at 8.8 to 35 K/ps, at the stated density. Of several coolings of each, the amorphous one of lowest energy was annealed by the learned potential PET-MAD. The amorphous ones were 5 from NEP89. VASP, in r²SCAN+rVV10 without spin, then relaxed each glass's atoms at 0 K. Springs hindered gas molecules from forming while it was hot. The density is an input. So fast a quench leaves far more dangling bonds than a real film has, and the composition may really crystallise or unmix.", "remarks": ["Some of these results are doubtful; see the notes after them."], "cells": 5, "density": {"method": "It's an input.", "g_per_cm3": 1.94}, "pressure": {"method": "The static pressure at that density, in r²SCAN+rVV10 by our DFT code.", "known_error": "It was within 1.5 GPa of VASP's in 19 films. It depends on the quench, and isn't a prediction of a deposited film's stress.", "caution": "Some of these results are doubtful; see the notes after them.", "gpa": 11.2, "notes_on_the_results": {"caution": ["At this density the quenched network is strongly compressed, so the values below aren't those of a film that is free of stress."]}}, "thermal_conductivity": {"method": "Calculated by the harmonic theory of Allen and Feldman, in r²SCAN+rVV10 without spin, by our plane-wave PAW DFT code. That relaxed each cell's atoms again at its volume, to 0.003 eV/Å, and found its force constants by perturbation theory, at 500 eV and the k-point (¼, ¼, ¼). They were interpolated to 4×4×4 wavevectors. The long-ranged forces of the Born charges are left out in every cell, where the filled and empty levels at that k-point, which may be a defect's, lie within 0.5 eV, and the levels there are smeared by 0.05 eV. A mode's diffusivity sums its couplings to the others by the heat flux, and we gave that sum's delta function a Gaussian's standard deviation of 2.5 to 2.6 meV, which is four spacings of the lower half of the modes. The modes have Bose–Einstein statistics, and the structure is frozen at every temperature. Anharmonicity, the long free paths of sound waves, any electrons' heat and a film's interfaces are left out.", "known_error": "It failed its check, and can read far too low. For 17 films of silicon nitride, silicon and carbon at room temperature, it gave a median 0.7 of the measured value, and 0.4 to 1.0 for eight in ten. It told them apart no better than one constant does. Hydrogenated silicon came out at a third of the measured value, and a bulk diamond-like carbon at under a tenth. Three carbon films read 0.8 to 1.5 at room temperature, and 0.4 to 0.9 at 100 K.", "numerical_tests": "In tests on ten networks' cells, more k-points moved the value at 300 K by 1% or less, and the Born charges' forces by up to 3%. Twice the atoms raised silicon's by 11%. VASP's force constants, with our own sum, agreed within about 1% in one cell.", "cautions": ["Some of these results are doubtful; see the notes after them."], "at_300_k_w_per_m_k": 1.12, "its_standard_error_over_the_cells": 0.03, "by_cell_at_300_k_w_per_m_k": {"1": 1.26, "2": 1.08, "3": 1.09, "4": 1.09, "5": 1.08}, "thermal_diffusivity_at_300_k_mm2_per_s": 0.587, "by_temperature_w_per_m_k": {"100 K": 0.383, "150 K": 0.612, "200 K": 0.812, "250 K": 0.98, "300 K": 1.12, "400 K": 1.33, "500 K": 1.48, "600 K": 1.58}, "notes_on_the_results": {"cautions": ["In cell 5, halving or doubling the Gaussian changes the value at 100 K by 12%."]}}, "minimum_thermal_conductivity": {"method": "Cahill and Pohl's formula, for comparison, with the speeds of sound from Voigt's averages of VASP's r²SCAN+rVV10 elastic constants. For those a learned potential proposed how the ions follow a strain.", "known_error": "For 17 films, the value at 300 K was a median 0.75 of the measured one, and 0.55 to 1.5 for eight in ten. It told them apart no better than one constant does.", "longitudinal_and_transverse_speeds_km_per_s": [10.0, 5.25], "at_300_k_w_per_m_k": 1.9, "at_high_temperature_w_per_m_k": 3.3}, "thermodynamics": {"method": "Our harmonic sums over the same r²SCAN+rVV10 modes of our DFT code, at constant volume.", "known_error": "They weren't checked against measurements. They leave out anharmonicity, expansion, the glass transition and the configurational entropy.", "heat_capacity_j_per_g_k": {"100 K": 0.214, "150 K": 0.396, "200 K": 0.587, "250 K": 0.784, "300 K": 0.982, "400 K": 1.36, "500 K": 1.68, "600 K": 1.93}, "vibrational_entropy_at_300_k_j_per_k_and_mole_of_atoms": 5.07, "zero_point_energy_mev_per_atom": 230.0}, "vibrations": {"method": "Our sums over the same harmonic r²SCAN+rVV10 modes and Allen–Feldman diffusivities of our DFT code, with the cells pooled. A participation ratio is 1 where all atoms share a mode's energy equally.", "known_error": "They weren't checked against measurements. In four cells of various glasses, VASP's wavenumbers agreed within about 5 cm⁻¹ (root mean square). So small a cell describes the lowest band poorly, and overstates a localised mode's participation ratio.", "columns": ["per cent of the modes", "their mean diffusivity in mm²/s", "per cent of the conductivity at 300 K", "their mean participation ratio at Γ"], "by_wavenumber_per_cm": {"0 to 200": [4.5, 1.096, 27.7, 0.31], "200 to 400": [9.6, 0.693, 32.7, 0.35], "400 to 600": [10.5, 0.551, 21.6, 0.38], "600 to 800": [9.7, 0.455, 11.1, 0.31], "800 to 1000": [10.2, 0.264, 4.1, 0.27], "1000 to 1200": [11.2, 0.179, 1.7, 0.26], "1200 to 1400": [16.2, 0.119, 0.9, 0.21], "1400 to 1600": [11.4, 0.067, 0.2, 0.14], "1600 to 1800": [2.8, 0.026, 0.0, 0.05], "2800 to 3000": [1.5, 0.002, 0.0, 0.01], "3000 to 3200": [8.5, 0.004, 0.0, 0.02], "3200 to 3400": [3.8, 0.002, 0.0, 0.01], "3400 to 3600": [0.1, 0.0, 0.0, 0.01]}}, "notes_on_the_results": {"remarks": ["1 of the 6 melts ended with crystallites or stacked layers, and is left out."]}, "run_times": ["r²SCAN+rVV10 relaxation, perturbation theory and Allen–Feldman sums in our DFT code, 5 runs (142 to 143 atoms): 472 to 661 s each on 16 vCPUs (AMD EPYC)."]}